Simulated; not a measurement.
{"formula": "BiZnF6", "space_group": "R-3", "property": "Bader charges", "method": {"name": "r²SCAN, with Bader's analysis of the density", "program": "our DFT code", "known_error": "In our tests on over 100 crystals, our DFT code's and VASP's mean charges of an element differed by 0.01 e in the median, and by about 0.3 e at most, in perchlorates, where our DFT code's match a calculation with all the electrons."}, "notes": ["A Bader charge is not an oxidation state: in a salt it's usually smaller, and in an alloy it also counts how the atoms share the space.", "Our own script averages the atoms' charges, and gives any maximum of the density on a bond between two like atoms of a non-metal or metalloid to those atoms.", "Electrons between the atoms, as in an electride, count as an atom's unless the density has a maximum there.", "The values leave out spin–orbit coupling."], "caution": "The crystal's structure or ground state is in some doubt; see the notes after the results.", "values": {"mean_charges_e": {"Bi": 2.57, "Zn": 1.6, "F": -0.7}, "mean_basin_volumes_Å3": {"Bi": 15.0, "Zn": 8.2, "F": 16.1}}, "structure": {"cell": {"a": 5.444, "c": 14.412}, "sites": [["Bi", "3a", 0, 0, 0], ["Zn", "3b", 0, 0, 0.5], ["F", "18f", 0.0145, 0.3961, 0.2469]], "relaxed_in": "r²SCAN", "starting_structure": "a calculated one from the Materials Project"}, "ground_state": {"method": "r²SCAN", "program": "our DFT code", "energy_above_hull_meV_per_atom": 53, "magnetic_order": "none"}, "notes_on_the_results": {"notes": ["The basins leave out 3% of the cell, where the density is under 0.001 electrons per bohr³.", "The remaining notes are on the crystal's structure and ground state.", "By the formula's charges, its Bi has a partly filled s shell, so in the real crystal those ions may split into two valences and open a gap. In our tests BaBiO₃, SrBiO₃ and BiO₂ were metals with one Bi site, but had gaps in lower forms with two."]}, "run_times": {"this_property": ["Our DFT code, r²SCAN single point with Bader charges (8 atoms, 9×9×9 k-mesh): 15 s on 4 vCPUs (AMD EPYC)."]}}